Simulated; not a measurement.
{"film": "amorphous In–Ga–Zn oxide (In:Ga:Zn = 3:2:1)", "defect": "one N in place of an O", "series": "N atoms in place of O in amorphous In–Ga–Zn oxide (In:Ga:Zn = 3:2:1), from site to site", "method": "Plane-wave PAW DFT in our DFT code, at the one k-point (¼, ¼, ¼) and at the film's own fixed lattice. r²SCAN found the structures, with the middle of a smooth cutoff at 330 eV in the searches and then at 540 eV. HSE06, DD-PBE0 and HISS are single points at those structures, at 510 eV. DD-PBE0 has 1/ε∞ = 0.267 of exact exchange, by the film's calculated ε∞, and HISS is a double range-separated hybrid. An even number of electrons was relaxed without spin, and then tested for a lower magnetic state in r²SCAN, but not in the hybrids. \"HSE06, relaxed\" is no single point, but has each structure converged again in HSE06. At each charge DFT relaxed starting structures about the site. Where a first round of those gave a form of the wanted sort, with an even number of electrons, a learned potential proposed more. The lowest form of that sort was taken, which needn't be the lowest in the cell. Where hops were searched, it then settled, step by step, into any lower minimum that it reaches with its charge kept, either over less than 0.2 eV or, if that minimum is no hop away, by a way no higher than its lowest hop. The film wasn't annealed about it. At −1 it's the ion N³⁻ at the chosen O's site, or within 2.5 Å of it. At 0 that N has one hole, and at +1 it's bonded to a neighbouring O, wherever the two then lie. A lone N with two holes, or one that is bonded to several O, wasn't searched. A single hole counts as trapped if two atoms have at least 0.45 of its spin in r²SCAN, by Hirshfeld's moments. r²SCAN tends to spread a hole, and to distort the film too little about it. It may find none where a hybrid would, and the hybrids' single points may bind one too weakly. That, or a missed form, would make the correlation energy U too low. A formation energy has the Fermi level at the same method's conduction edge, counts N from ½N₂ and O from ½O₂ at rest, and has Kumagai and Oba's correction for a charge's images. A level (q/q′) is the Fermi level at which those charges' lowest forms tie. Unless they say otherwise, levels are counted from the same method's conduction edge in the perfect cell, with its atoms at rest, so a positive one is in the band. The valence edge is that cell's highest filled level, and a level under it means that the holes would rather be in the band. Two charges' forms may lie at different places, and what is calculated from both then includes the energy of that move. The edges are from a 2×2×2 mesh through Γ. Electrons that spread over more than a quarter of the atoms are the band's, and give no value. Atoms' charges and spins, lengths and harmonic wavenumbers are r²SCAN's, the last with all but the defect's own atoms held. A free energy adds the ideal gases, those atoms' modes and an O₂'s spin states, less the chosen O's three modes for each O of the film that those atoms include or replace, and no other change in the film's vibrations or edges. To see whether the glass itself had relaxed, each of r²SCAN's forms was undone and relaxed, which can miss a gain. A form one hop away wasn't, and may include one. It's the end of a hop that was recorded, and others may end lower. In, Ga and Zn count as bonded to O, F or N within 2.65, 2.35 and 2.5 Å, and to Cl within 0.35 more. Two anions are bonded within 2.1 Å, or 2.3 with Cl. A metal's count of O leaves out an added O₂. Its bond to O is broken or made if it passes that length by 0.15 Å on both sides. Coordinates are in Å from the middle of the defect's anions, or from the O that has most of a lone hole, as are a form's distances to the chosen site and to other forms. The film's change leaves out any atom that is added or taken out, with its bonds.", "film's_making": "The film is modelled by 8 cubic, periodic and stoichiometric cells of 174 atoms, with no surface and no hydrogen of their own. A learned potential cooled each from a melt, at 10 K/ps from 1,900 to 700 K, at no pressure. r²SCAN relaxed the cells to zero pressure, though a cube keeps a shear stress of about 1 GPa, and aged them: it put a vacancy (neutral, and +2) or a proton at each O, or a hydride beside each metal atom, relaxed, undid that and relaxed again, and kept any form that was over 0.04 eV lower with no O–O or metal–metal bond. A wider search can still find lower ones. A sputtered or ALD film isn't made so, and its structure may differ.", "known_errors": "At 30 sites of ten such defects in three compositions, r²SCAN's search was repeated with up to twice the starts and other random shakes. Of their 55 forms, 51 kept their energy within 0.05 eV. The other four differed by 0.3 to 0.5 eV (20 to 35% of r²SCAN's mean gap), two each way, so a search can miss a lower form. In cells four times as large, relaxed again in r²SCAN at the lower cutoff and with no new search, 55 formation energies moved by 0.13 eV, and 39 levels by 0.12 (root mean squares; both about 9% of that gap). Those of charged added O, of two holes and of two trapped electrons moved by up to 0.5. At the same structures, 16 r²SCAN levels differed in VASP by 0.04 eV, and 47 formation energies by 0.08 (root mean squares; 3 and 6% of that gap). From each method's conduction edge, 27 two-electron levels of added O, and of N, F or Cl in an O's place, lay on average 0.60 eV higher in r²SCAN than in the RPA with G₀W₀'s edge, and 0.42 higher in HSE06 (20 and 14% of G₀W₀'s gap). DD-PBE0's and HISS's differed from the RPA's by 2 and 4% of it (root mean squares).", "lab_check": "No energy or level of this defect in an amorphous film was compared with a measurement, so those and their trends with composition are unchecked. In crystals, the enthalpies of making Zn₃N₂, GaN and InN from their metals' oxides and N₂, with O₂ given off, were compared with measured ones, at 298 K and with r²SCAN's harmonic modes. HSE06's were 8% too low (0.39 eV for each N; a root mean square), which misses our bar of 0.2 eV, DD-PBE0's 8%, r²SCAN's 6% and HISS's 3%. HSE06's changes between metals were off by 22% of the measured changes, within our bar of 50%. In crystalline ZnO, the (0/−1) level's depth under the conduction edge was compared with a measured optical threshold. HSE06's was 45% too shallow (0.95 eV), which misses our bar of 0.3 eV, r²SCAN's 72%, DD-PBE0's 30% and HISS's 27%, though a threshold can overstate a level's depth. There HSE06 puts most of the neutral form's hole on N, as is observed. The level's change between oxides is unchecked. HSE06's gap of amorphous InGaZnO₄ is 21% under measured ones, and DD-PBE0's and HISS's are 8 to 9% over.", "cell": {"atoms": "In36 Ga24 Zn12 O102", "side_Å": 13.08, "film's_density_g/cm³": 6.15}, "site": "cell 8, site 107 (InGaZn2), an O that was chosen at random, apart from its cell's others", "that_O_in_the_perfect_film": {"its_metals_(and_how_many_O_each_has)": "Ga at 1.87 Å (5 O), Zn at 2.04 Å (4 O), Zn at 2.09 Å (5 O), In at 2.10 Å (5 O)", "Bader_charge_e": -1.3, "electron's_potential_energy_over_the_mean_at_O_eV": -0.27, "atoms_within_3.5_Å_of_it_xyz": "O 0.00 0.00 0.00; Ga 0.45 -0.90 -1.58; Zn -1.04 -0.99 1.45; Zn 1.23 0.90 1.43; In -0.94 1.67 -0.86; O 0.08 0.78 -2.60; O 0.58 -2.60 -0.73; O -0.11 2.59 0.95; O 0.27 -0.26 2.74; O -1.31 -1.47 -2.22; O 2.88 -0.12 0.92; O -2.67 0.11 1.72; O 2.38 -0.74 -2.08; O -2.94 1.21 -1.10"}, "cell's_gap_eV": {"r²SCAN": 1.42, "HSE06": 2.54, "DD-PBE0": 3.39, "HISS": 3.45, "HSE06, relaxed": 2.6}, "calculated_static_permittivity_in_the_correction": 14.0, "charges": [{"charge": "+1", "starting_structures": "42, of which 1 shared their charge with a band, or had no bond to hold it", "it_is": "N bonded to an O", "bonds": ["O–N at 1.555 Å"], "its_anions": [{"atom": "O", "its_metals_(and_how_many_O_each_has)": "Zn at 2.00 Å (4 O), Ga at 2.01 Å (4 O)", "Bader_charge_e": -0.89}, {"atom": "N", "its_metals_(and_how_many_O_each_has)": "Ga at 2.01 Å (4 O), Zn at 2.03 Å (3 O), In at 2.20 Å (4 O)", "Bader_charge_e": -0.91}], "from_the_chosen_site_Å": 1.12, "film's_change": {"furthest_move": "Ga by 1.29 Å", "move_over_0.5_Å": "1 Ga, 3 In, 10 O and 1 Zn", "bonds_broken": "5 In–O, 1 Ga–O and 2 Zn–O", "bonds_made": "8 In–O, 1 Ga–O and 1 Zn–O"}, "atoms_within_3.5_Å_xyz": "O 0.18 0.63 0.41; N -0.18 -0.63 -0.41; Zn 1.85 -0.02 1.31; Zn -0.65 -1.91 1.09; In -1.01 0.59 -2.05; Ga -1.28 1.06 1.73; Ga 0.93 -1.64 -1.75; O -2.25 -0.55 1.48; O 0.72 -1.28 2.39; O 0.75 -0.21 -3.07; O -2.90 0.84 -1.37; O -0.29 2.59 -2.05; Zn 0.85 3.22 -0.57; Ga -3.43 -0.27 0.00", "its_own_atoms'_wavenumbers_cm⁻¹": [723, 597, 502, 400, 362, 293], "highest_filled_Kohn–Sham_level,_where_it's_over_the_valence_edge_and_lies_at_the_defect,_from_the_conduction_edge_eV": {"HSE06, relaxed": -2.42}, "formation_energy_eV": {"r²SCAN": 5.98, "HSE06": 6.17, "DD-PBE0": 6.58, "HISS": 6.92, "HSE06, relaxed": 6.19}, "of_which_the_images'_correction_in_r²SCAN_eV": 0.09, "to_add_for_a_free_energy_eV": {"against": "1 bar of N₂ and 0.2 bar of O₂"}}, {"charge": "0", "starting_structures": "8, of which 1 shared their charge with a band, or had no bond to hold it", "its_anions": [{"atom": "N", "its_metals_(and_how_many_O_each_has)": "Ga at 1.90 Å (4 O), Zn at 1.98 Å (3 O), In at 2.12 Å (4 O), Zn at 2.16 Å (4 O)", "Bader_charge_e": -1.22, "spin": 0.6}], "atoms_with_at_least_0.1_of_the_hole's_spin": [{"atom": "N", "its_metals_(and_how_many_O_each_has)": "Ga at 1.90 Å (4 O), Zn at 1.98 Å (3 O), In at 2.12 Å (4 O), Zn at 2.16 Å (4 O)", "Bader_charge_e": -1.22, "spin": 0.6, "is_the_defect's_own_atom": true}], "from_the_chosen_site_Å": 0.08, "film's_change": {"furthest_move": "O by 0.14 Å"}, "atoms_within_3.5_Å_xyz": "N 0.00 0.00 0.00; Ga 0.53 -0.87 -1.61; Zn -1.00 -0.92 1.44; In -0.85 1.73 -0.88; Zn 1.25 1.01 1.45; O 0.33 -0.18 2.75; O 0.16 0.84 -2.66; O 0.65 -2.61 -0.85; O -0.01 2.66 0.98; O -1.26 -1.40 -2.22; O 2.88 -0.03 0.90; O -2.64 0.15 1.74; O 2.46 -0.69 -2.12; O -2.87 1.28 -1.09; O -2.02 -2.59 1.07", "formation_energy_eV": {"r²SCAN": 4.95, "HSE06": 5.13, "DD-PBE0": 5.15, "HISS": 5.28, "HSE06, relaxed": 5.11}}, {"charge": "−1", "starting_structures": "20", "it_is": "a nitride ion", "its_anions": [{"atom": "N", "its_metals_(and_how_many_O_each_has)": "Ga at 1.85 Å (4 O), Zn at 1.96 Å (3 O), Zn at 1.97 Å (4 O), In at 2.06 Å (4 O)", "Bader_charge_e": -1.54}], "from_the_chosen_site_Å": 0.07, "film's_change": {"furthest_move": "O by 0.16 Å"}, "atoms_within_3.5_Å_xyz": "N 0.00 0.00 0.00; Ga 0.42 -0.92 -1.55; Zn -1.09 -0.94 1.33; Zn 1.19 0.79 1.36; In -0.97 1.61 -0.85; O 0.22 -0.30 2.76; O 0.11 0.73 -2.71; O -0.19 2.68 0.97; O 0.56 -2.70 -0.84; O -1.36 -1.50 -2.25; O 2.90 -0.22 0.92; O -2.75 0.09 1.70; O 2.39 -0.82 -2.13; O -3.03 1.22 -1.15", "its_own_atoms'_wavenumbers_cm⁻¹": [748, 626, 478], "highest_filled_Kohn–Sham_level,_where_it's_over_the_valence_edge_and_lies_at_the_defect,_from_the_conduction_edge_eV": {"r²SCAN": -0.77, "HSE06": -1.72, "DD-PBE0": -2.56, "HISS": -2.49, "HSE06, relaxed": -1.82}, "formation_energy_eV": {"r²SCAN": 4.17, "HSE06": 3.94, "DD-PBE0": 3.59, "HISS": 3.7, "HSE06, relaxed": 3.9}, "of_which_the_images'_correction_in_r²SCAN_eV": 0.11, "to_add_for_a_free_energy_eV": {"against": "1 bar of N₂ and 0.2 bar of O₂", "100 °C": -0.04}}], "between_the_charges'_forms_in_r²SCAN_Å": {"+1 and 0": 1.1, "+1 and −1": 1.1, "0 and −1": 0.2}, "levels_from_the_conduction_edge_eV": {"(+1/−1)": {"r²SCAN": -0.91, "HSE06": -1.11, "DD-PBE0": -1.49, "HISS": -1.61, "HSE06, relaxed": -1.15}, "(+1/0)": {"r²SCAN": -1.03, "HSE06": -1.04, "DD-PBE0": -1.43, "HISS": -1.63, "HSE06, relaxed": -1.09}, "(0/−1)": {"r²SCAN": -0.78, "HSE06": -1.18, "DD-PBE0": -1.56, "HISS": -1.59, "HSE06, relaxed": -1.21}}, "those_levels_over_the_valence_edge_eV": {"(+1/−1)": {"r²SCAN": 0.51, "HSE06": 1.42, "DD-PBE0": 1.9, "HISS": 1.84, "HSE06, relaxed": 1.46}, "(+1/0)": {"r²SCAN": 0.38, "HSE06": 1.5, "DD-PBE0": 1.96, "HISS": 1.82, "HSE06, relaxed": 1.51}, "(0/−1)": {"r²SCAN": 0.63, "HSE06": 1.35, "DD-PBE0": 1.83, "HISS": 1.87, "HSE06, relaxed": 1.4}}, "correlation_energy_U,_the_second_electron's_level_less_the_first's_eV": {"r²SCAN": 0.25, "HSE06": -0.15, "DD-PBE0": -0.13, "HISS": 0.05, "HSE06, relaxed": -0.12}, "stablest_of_these_charges_at_the_conduction_edge,_before_any_hop": {"r²SCAN": "−1", "HSE06": "−1", "DD-PBE0": "−1", "HISS": "−1", "HSE06, relaxed": "−1"}, "those_methods_agree_on_it": true, "formation_energy_of_this_site's_bare_vacancy,_before_any_settling_elsewhere,_by_charge_eV": {"+2": {"r²SCAN": 3.61, "HSE06": 3.84, "DD-PBE0": 4.62, "HISS": 4.98, "HSE06, relaxed": 3.9}, "0": {"r²SCAN": 4.02, "HSE06": 3.88, "DD-PBE0": 3.95, "HISS": 4.44, "HSE06, relaxed": 3.89}}, "energy_of_filling_it_from_½N₂,_with_electrons_at_the_conduction_edge_eV": {"from charge 0 to −1": {"r²SCAN": 0.15, "HSE06": 0.06, "DD-PBE0": -0.36, "HISS": -0.74, "HSE06, relaxed": 0.02}, "from charge +2 to −1": {"r²SCAN": 0.56, "HSE06": 0.11, "DD-PBE0": -1.03, "HISS": -1.29, "HSE06, relaxed": 0.0}}, "notes": ["At charge +1, the film doesn't go back once the defect is undone, but in r²SCAN stays 0.44 eV over where it began."], "note_on_the_runs": "A run of rough relaxations has up to four, with the time of all and the steps of the longest.", "run_times": ["rough r²SCAN relaxations of a search, in our DFT code, 36 runs (174 atoms): 65 to 2,467 s each on 4 vCPUs (AMD EPYC, Intel Xeon).", "relaxations with a learned potential, and not DFT, 2 runs (174 atoms): 5 to 8 s each on one shared H100.", "r²SCAN relaxation and single point, in our DFT code, 5 runs (174 atoms): 219 to 989 s each on 8 vCPUs (AMD EPYC, Intel Xeon).", "single points in HSE06, DD-PBE0, HISS, with the search for lower states, in our DFT code, 4 runs (174 atoms): 42 to 117 s each on one H100.", "HSE06 relaxation and single point, in our DFT code, 4 runs (174 atoms): 24 to 57 s each on one H100.", "r²SCAN force constants by finite differences, in our DFT code, 3 runs (174 atoms): 289 to 822 s each on 8 vCPUs (AMD EPYC, Intel Xeon).", "the molecule N₂ in each method, with its modes, in our DFT code (2 atoms): 489 s on 8 vCPUs (Intel Xeon).", "the molecule O₂ in each method, in our DFT code (2 atoms): 291 s on 8 vCPUs (AMD EPYC).", "single points in r²SCAN, HSE06, DD-PBE0, HISS, with the search for lower states, in our DFT code (174 atoms): 135 s on one H100.", "single points in HSE06, with the search for lower states, in our DFT code (174 atoms): 41 s on one H100."]}